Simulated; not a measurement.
{"step": "SiCl3CH2CHCH2* → SiCl2CH2CHCH2* + Cl*", "face": "δ-Ni₂Si(100)", "about": "Part of a network of reactions for the thermal atomic layer deposition of Ni2Si on itself. The slab was cut from the crystal at rev-vdW-DF2's lattice (a = 5.016, b = 3.715, c = 7.040 Å), and is 6.9 Å thick, with its lowest 44% of atoms held and Ni outermost. In rev-vdW-DF2 it had the lowest surface energy, by only 1 to 3%, of 57 endings of 9 low-index faces that aren't polar, each in its smallest cell, at chemical potentials midway between those of the film's equilibria with its two neighbouring solids. In rev-vdW-DF2's tests of this slab with Cl, CO and an adatom, a finer k-mesh than the energies' moved an energy of adsorption by up to 0.007 eV (0.5%), a wider cell (where the site was the same) by 0.009 eV (0.7%), and more held layers by 0.07 eV (5.0%), where the percentages are of those energies' mean size. The film is taken to be this form of the crystal, though it may grow in another, or be amorphous.", "method": "Plane-wave PAW DFT in our DFT code. rev-vdW-DF2 made the structures and vibrations, from starts that learned potentials proposed, and r²SCAN+rVV10, optB88-vdW and RPBE are single points on those structures. optB88-vdW is close kin to rev-vdW-DF2, so their agreement shows little, and RPBE has no dispersion, so it binds large fragments too weakly. A star marks what is adsorbed. Each fragment is alone in its cell on a clean face, where a film that grows is crowded and rough. Energies are electronic, with no zero-point energy unless they say so. The slab is Ni48Si24, with its lowest 32 atoms held, in a cell of 1.05 nm² by 25 Å, with a dipole correction. Its k-mesh is 2×2 shifted for structures and 3×3 for energies, which are extrapolated from a Gaussian smearing of 0.2 eV. Each energy had a search for lower electronic states. rev-vdW-DF2's also tested for a magnet, and the other methods have spin only where it found one. Wavenumbers are with the slab held still, so by the reduced mass the stretch of a bond to one of its atoms is too low, by up to about half where that atom is much the lighter. Reactants and products are each at their lowest found, and apart, from runs that aren't among those timed here. For a metal complex that any cycle doses, a whole silane, H2, O2, O3 and N2O, that is only among the forms in which it lands from the gas. Free molecules and solids were relaxed in rev-vdW-DF2 too, in cells and meshes of their own, and each method has one cutoff for them and the slab. Atoms count as bonded within 1.22 times the sum of their covalent radii plus 0.1 Å, and hollows of different stacking aren't told apart.", "search": "The learned potential PET-MAD began 18 scans and 40 guesses with the bonds half made, and refined the lowest, which it also tried at 24 other places. Another learned potential climbed from 32 copies of the lowest tops. DFT tried 3 of the lowest paths, and a lower one may exist. Moves between sites and conformers are taken to be faster than the step. One calculator jumped between all these structures, which is the likely cause of any warning on its trajectory's energy.", "known_errors": ["Against 15 barriers of small molecules on Ru, Rh, Ir and NiAl, derived from measurements (three are those of functionals that match molecular beams, one of them RPBE), the mean absolute error was 0.41 eV (46% of the mean size) in rev-vdW-DF2, 0.50 (55%) in r²SCAN+rVV10, 0.35 (39%) in optB88-vdW and 0.16 (18%) in RPBE. On average rev-vdW-DF2 put the 7 from the gas 0.56 eV (77%) too low, the 5 splittings on the surface 0.29 eV (31%) too low and the 3 recombinations 0.28 eV (22%) too high. In rev-vdW-DF2, 29 differences between them of over 0.2 eV (0.87 on average) were 58% off, and 86% had the right sign. So rev-vdW-DF2 missed our pass mark (0.2 eV and 25%, with differences under 50% off and 85% right in sign). RPBE met it. Trends between faces are barely tested. No measured case had a halogen, a precursor or a large ligand, or was on Mo or a silicide.", "A random 162 steps were searched again on PET-MAD alone, about three times as hard and from another seed. In rev-vdW-DF2 its top was over 0.1 eV lower (about 14% of a typical barrier) in 24, and that much higher in 11. Only 10 of the lower ones were converged saddles that lead to the products, and those were at most 0.5 eV lower.", "As a test of the program alone, VASP made r²SCAN+rVV10 single points on the same structures for 1099 steps of smaller fragments without spin. Its barriers differed from our DFT code's by a mean 0.004 eV (0.6% of their mean size), and by at most 0.03."], "outcome": "The top is a saddle that was converged on DFT's forces, with a negative curvature along its mode. DFT relaxations from its two sides gave the structures before and after it. Those could stop at 0.05 eV/Å, so either may be a shelf and no true minimum.", "top_above_the_reactants_eV": {"rev-vdW-DF2": 0.35, "r²SCAN+rVV10": 0.41, "optB88-vdW": 0.39, "RPBE": 0.54, "range": "0.19 eV, 45% of their mean size (0.06 eV without RPBE)"}, "top_above_the_free_molecule_eV": {"rev-vdW-DF2": -1.4, "r²SCAN+rVV10": -1.61, "optB88-vdW": -1.37, "RPBE": 0.13, "range": "1.74 eV, 154% of their mean size (0.24 eV without RPBE)", "signs": "differ, but only by RPBE's"}, "reaction_energy_eV": {"rev-vdW-DF2": -1.22, "r²SCAN+rVV10": -1.32, "optB88-vdW": -1.11, "RPBE": -0.92, "range": "0.40 eV, 35% of their mean size (0.21 eV without RPBE)", "signs": "agree"}, "rates": {"about": "By transition-state theory, at kT/h over the highest in free energy of the top and the two sides, with no tunnelling, diffusion or count of equivalent paths. Where two fragments meet, a constant is per site, and is to be multiplied by both coverages. The adsorbate's atoms vibrate harmonically on a rigid slab, with imaginary modes and those under 50 cm⁻¹ raised to that, which understates the entropy of what is loosely bound.", "°C": [200, 300, 400], "forward": {"rev-vdW-DF2_zero_point_change_to_the_top_eV": -0.02, "rev-vdW-DF2_prefactor_over_the_top_at_300_°C_per_s": "1.4e+12", "log10_rate_constant_per_s": {"rev-vdW-DF2": [8.5, 9.2, 9.6], "r²SCAN+rVV10": [7.9, 8.7, 9.2], "optB88-vdW": [8.1, 8.8, 9.3], "RPBE": [6.6, 7.6, 8.3], "range": [1.9, 1.6, 1.3], "range_without_RPBE": [0.6, 0.5, 0.4]}}, "backward": {"rev-vdW-DF2_zero_point_change_to_the_top_eV": 0.01, "rev-vdW-DF2_prefactor_over_the_top_at_300_°C_per_s": "3.0e+12", "log10_rate_constant_per_s": {"rev-vdW-DF2": [-4.4, -1.4, 0.6], "r²SCAN+rVV10": [-6.0, -2.8, -0.5], "optB88-vdW": [-3.6, -0.8, 1.2], "RPBE": [-3.1, -0.4, 1.5], "range": [2.9, 2.4, 2.0], "range_without_RPBE": [2.4, 2.0, 1.7]}}, "from_the_gas": {"about": "Of an ideal gas that is trapped at every collision, and then either leaves or takes this step, on 15 sites a nm².", "collisions_per_site_and_s_at_10_Pa": [6100.0, 5500.0, 5100.0], "log10_chance_per_collision": {"rev-vdW-DF2": [0.0, 0.0, 0.0], "r²SCAN+rVV10": [0.0, 0.0, 0.0], "optB88-vdW": [0.0, 0.0, 0.0], "RPBE": [-8.7, -8.3, -8.0], "range": [8.7, 8.3, 8.0], "range_without_RPBE": [0.0, 0.0, 0.0]}}}, "in_rev-vdW-DF2": {"apart": {"SiCl3CH2CHCH2*": "C to 1 Ni (×2); Cl to 1 Ni", "SiCl2CH2CHCH2*": "C to 1 Ni (×2); Si to 2 Ni; Cl to 1 Ni", "Cl*": "Cl to 2 Ni"}, "along_the_path": {"before": {"eV_against_the_top_on_the_structures_mesh": -0.31, "parting_Si9–Cl10_Å": 2.1, "bonded": "C to 1 Ni (×2); Cl to 1 Ni"}, "top": {"eV_against_the_top_on_the_structures_mesh": 0.0, "parting_Si9–Cl10_Å": 2.14, "bonded": "C to 1 Ni (×2); Si to 1 Ni; Cl to 1 Ni (×2)"}, "after": {"eV_against_the_top_on_the_structures_mesh": -0.97, "parting_Si9–Cl10_Å": 3.27, "bonded": "C to 1 Ni (×2); Si to 2 Ni; Cl to 1 Ni and 1 Si; Cl to 1 Ni"}}, "at_the_top": {"bonds_to_the_slab_Å": {"C1–Ni(s)": [2.06], "C4–Ni(s)": [2.08], "Si9–Ni(s)": [2.67], "Cl10–Ni(s)": [2.27], "Cl11–Ni(s)": [2.35]}, "own_bonds_Å": {"C1–C4": 1.4, "C4–C6": 1.51, "C6–Si9": 1.88, "Si9–Cl10": 2.14, "Si9–Cl11": 2.14, "Si9–Cl12": 2.1}, "bader_charge_e": -0.23, "bader_charges_e": {"C1": -0.12, "C4": -0.09, "C6": -0.68, "Si9": 2.53, "Cl10": -0.67, "Cl11": -0.68, "Cl12": -0.73}, "work_function_eV": {"clean": 4.95, "with_it": 4.73}, "d_band_centre_of_the_bonded_atoms_when_clean_eV": -1.43, "largest_move_of_a_slab_atom_Å": 0.38, "wavenumbers_cm-1": "86i 49 55 59 90 106 122 172 186 229 238 272 307 320 399 407 450 479 664 706 756 872 899 928 1060 1135 1171 1235 1361 1378 1480 2901 2950 3025 3037 3113", "structure_Å": "C1 0.00 0.00 2.02; H2 -1.05 -0.31 2.06; H3 0.20 1.04 2.28; C4 1.03 -0.94 2.10; H5 0.75 -2.00 2.19; C6 2.38 -0.55 2.65; H7 2.29 -0.35 3.73; H8 2.75 0.37 2.17; Si9 3.76 -1.83 2.55; Cl10 3.03 -3.82 2.25; Cl11 5.61 -0.93 1.98; Cl12 4.35 -2.15 4.55; Ni(s) 0.66 -0.45 0.12; Ni(s) 3.38 -2.98 0.17; Ni(s) 5.11 -1.12 -0.31"}}, "notes": ["SiCl3CH2CHCH2* is taken as it lands from the gas, with no full bond from its Si to the slab. A form with one may be much lower, and may be the one in which it lands on another face."], "run_times": ["a search for a fragment's poses with the learned potential PET-MAD (84 atoms): 632 s on 16 vCPUs (AMD EPYC).", "a search for a step's saddles with the learned potential PET-MAD (84 atoms): 1,067 s on 16 vCPUs (Intel Xeon).", "rev-vdW-DF2 search for a saddle and its ends in our DFT code, with the learned potential PET-MAD choosing the steps (84 atoms): 653 s on 16 vCPUs (AMD EPYC).", "rev-vdW-DF2 relaxation of a slab in our DFT code (72 atoms): 23 s on 16 vCPUs (AMD EPYC).", "rev-vdW-DF2 single point on a slab in our DFT code, with a search for lower electronic states, 3 runs (72 to 84 atoms): 17 to 792 s each on 16 vCPUs (AMD EPYC, Intel Xeon).", "r²SCAN+rVV10 single point on a slab in our DFT code, with a search for lower electronic states, 2 runs (72 to 84 atoms): 100 to 496 s each on 16 vCPUs (AMD EPYC, Intel Xeon).", "optB88-vdW single point on a slab in our DFT code, with a search for lower electronic states, 2 runs (72 to 84 atoms): 37 to 61 s each on 16 vCPUs (AMD EPYC).", "RPBE single point on a slab in our DFT code, with a search for lower electronic states, 2 runs (72 to 84 atoms): 30 to 50 s each on 16 vCPUs (AMD EPYC).", "searches for saddles and their ends with a learned potential, and not DFT (84 atoms): 29 s on one shared H100.", "rev-vdW-DF2 force constants of an adsorbate by finite differences in our DFT code, 2 runs (84 atoms): 488 to 542 s each on 16 vCPUs (AMD EPYC)."]}